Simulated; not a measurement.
{"material": "amorphous Al₀.₈La₀.₂O₁.₀₉N₀.₂₇ on GaN", "family": "amorphous insulators on GaN and silicon carbide", "design": {"channel": "GaN", "host": "Al", "guest": "La", "share": 0.2, "nitrogen": 0.2}, "what": "one cell of amorphous Al₀.₈La₀.₂O₁.₀₉N₀.₂₇", "formula": "Al40La10N14O54", "method": "Quenched from the melt with the learned potential PET-MAD, which also gave the vibrations, and relaxed with its cell in r²SCAN (our DFT code). The gap with vibrations is from one snapshot, so its difference from the gap at rest is noisy. A gap is at Γ. It passes over one filled level for every 20 anions, and up to as many empty ones that are spread over fewer than ten atoms. Our DFT code is version 0.2.0, and VASP is version 6.6.1, in our patched build r10. PET-MAD gives forces in two ways, as the gradient of its energy and by a quicker direct prediction, which needn't agree with it. This cell was quenched with the gradient, and the glasses in the method's own check against measurements with the direct forces. The optical permittivity is from r²SCAN in VASP.", "check_against_measurements": {"summary": "Barriers for holes were compared with 18 photoemission values from three groups, mostly of simple oxides on GaN. A change of insulator within one group's values was 0.63 eV off, against 1.03 eV for predicting no change, but among the metal oxides alone it was hardly better than predicting no change. Barriers for electrons failed the same check (1.6 eV off, no better than no change), and oxynitrides, the interface's own dipole and the other properties are unchecked.", "properties": {"barrier for holes": {"bar": "missed, with an error in a change of 0.63 eV, where 0.5 was allowed and predicting no change gives 1.03", "least_change_taken_as_resolved": "0.65 eV"}}, "failed": {"barrier for electrons": "an error in a change of 1.63 eV, against a bar of 0.50 and 1.60 for predicting no change"}}, "known_limit": "Against 12 measured cases on GaN and SiC, ten of this method's conduction edges were within about 0.8 eV, as often high as low. MgO's was about 3 eV too low, and that of an oxide of Al and Ti 1.5 eV too high. So a change in the barrier for electrons between insulators was no better than predicting none.", "caveats": ["By our own rule, a cell is partly crystallised if its cations' strongest Bragg peak is over half a perfect crystal's. Glassy ones have 0.15 to 0.4 of it, and some lie between.", "The hybrid's gaps of these glasses can miss those of real films by about 2 eV either way. Silica's is 9.9 eV against a measured 8.9 (Afanas'ev and Stesmans, 2000), and MgO's barriers on GaN are 2.3 eV for holes and 0.1 for electrons, against a measured 1.2 and 2.8 (Supardan and colleagues, 2019)."], "quench_ps": 13.8, "partly_crystallised": false, "density_g_cm3": 3.78, "optical_permittivity_zz": 3.273, "gap_ev": {"r2scan": 3.794, "hse06": 4.71, "dielectric_dependent_pbe0": 5.924, "dielectric_dependent_pbe0_with_vibrations": 5.672}, "cations": {"Al": {"anions_around": 4.05, "median_bond_angstrom": 1.806}, "La": {"anions_around": 7.1, "median_bond_angstrom": 2.546}}, "largest_force_left_ev_angstrom": 0.045, "structure_from_learned_potential": {"lattice_angstrom": [[11.588, 0.0, 0.0], [0.0, 11.588, 0.0], [0.0, 0.0, 11.588]], "sites_fractional": [["O", 0.4897, 0.5225, 0.5411], ["Al", 0.1775, 0.7788, 0.5615], ["O", 0.3182, 0.3767, 0.4483], ["O", 0.4224, 0.0638, 0.5418], ["Al", 0.6218, 0.5509, 0.2586], ["O", 0.0121, 0.2307, 0.4749], ["Al", 0.6627, 0.2052, 0.4262], ["La", 0.4542, 0.9132, 0.6916], ["O", 0.6965, 0.4268, 0.6668], ["Al", 0.4562, 0.425, 0.1565], ["O", 0.589, 0.7695, 0.9947], ["O", 0.5326, 0.1478, 0.1877], ["N", 0.9925, 0.9716, 0.5709], ["La", 0.7561, 0.8844, 0.9539], ["O", 0.8893, 0.5441, 0.0715], ["O", 0.0512, 0.1341, 0.0453], ["O", 0.4306, 0.7253, 0.3985], ["O", 0.7108, 0.6048, 0.3671], ["Al", 0.5961, 0.5408, 0.6557], ["Al", 0.7998, 0.09, 0.2841], ["O", 0.6405, 0.8733, 0.5747], ["O", 0.6188, 0.2749, 0.87], ["O", 0.0259, 0.5502, 0.8804], ["O", 0.463, 0.306, 0.0442], ["O", 0.3824, 0.7767, 0.8628], ["Al", 0.4637, 0.4041, 0.4425], ["Al", 0.0386, 0.4786, 0.2358], ["La", 0.6681, 0.255, 0.0635], ["Al", 0.9903, 0.8826, 0.7047], ["Al", 0.2977, 0.9491, 0.1948], ["O", 0.7571, 0.702, 0.1401], ["Al", 0.1423, 0.6539, 0.8608], ["N", 0.6633, 0.0543, 0.3754], ["Al", 0.0842, 0.0976, 0.5423], ["Al", 0.2123, 0.4791, 0.4689], ["O", 0.1171, 0.4788, 0.101], ["N", 0.2811, 0.0999, 0.1457], ["Al", 0.7351, 0.5711, 0.0563], ["O", 0.0285, 0.9778, 0.8185], ["Al", 0.1498, 0.5636, 0.658], ["N", 0.9989, 0.6383, 0.2591], ["N", 0.5164, 0.5636, 0.7972], ["O", 0.3938, 0.981, 0.3202], ["Al", 0.482, 0.1814, 0.6092], ["O", 0.3527, 0.321, 0.2229], ["Al", 0.9985, 0.4649, 0.0024], ["O", 0.9133, 0.0129, 0.343], ["Al", 0.9541, 0.2277, 0.1128], ["N", 0.2024, 0.931, 0.9764], ["Al", 0.5374, 0.7992, 0.1264], ["Al", 0.311, 0.8065, 0.992], ["O", 0.6056, 0.9072, 0.2041], ["O", 0.8646, 0.4106, 0.473], ["O", 0.7772, 0.2428, 0.3303], ["N", 0.1251, 0.7884, 0.7287], ["Al", 0.388, 0.7048, 0.255], ["Al", 0.2559, 0.1604, 0.7501], ["O", 0.7317, 0.6136, 0.9092], ["O", 0.9987, 0.6018, 0.6368], ["O", 0.3708, 0.5288, 0.0862], ["O", 0.6297, 0.8055, 0.7935], ["O", 0.8414, 0.8093, 0.4494], ["Al", 0.5954, 0.6787, 0.8741], ["La", 0.8597, 0.542, 0.7641], ["O", 0.5817, 0.1011, 0.695], ["N", 0.2475, 0.5667, 0.7832], ["O", 0.1556, 0.8635, 0.21], ["La", 0.7787, 0.0246, 0.5867], ["La", 0.9833, 0.1741, 0.8393], ["O", 0.3829, 0.2417, 0.7082], ["Al", 0.392, 0.6509, 0.5215], ["Al", 0.1234, 0.7328, 0.2936], ["Al", 0.663, 0.1388, 0.8188], ["N", 0.9875, 0.3226, 0.2364], ["N", 0.6361, 0.4666, 0.1225], ["O", 0.2279, 0.188, 0.8976], ["La", 0.8981, 0.6151, 0.452], ["O", 0.082, 0.7941, 0.431], ["O", 0.2865, 0.8773, 0.5358], ["Al", 0.9116, 0.3037, 0.3743], ["Al", 0.7137, 0.7846, 0.672], ["O", 0.9225, 0.3411, 0.6904], ["Al", 0.1028, 0.8362, 0.0616], ["Al", 0.5422, 0.0265, 0.276], ["O", 0.7141, 0.6413, 0.6316], ["N", 0.2333, 0.6255, 0.529], ["O", 0.9348, 0.3266, 0.9886], ["La", 0.4358, 0.3758, 0.8596], ["O", 0.2461, 0.6456, 0.2489], ["N", 0.1849, 0.7023, 0.0074], ["O", 0.5071, 0.4596, 0.3082], ["O", 0.8464, 0.836, 0.7267], ["O", 0.8061, 0.1108, 0.7719], ["O", 0.5358, 0.6755, 0.2177], ["O", 0.536, 0.2733, 0.487], ["Al", 0.9624, 0.9013, 0.4323], ["Al", 0.1947, 0.0926, 0.0138], ["Al", 0.1742, 0.9236, 0.8181], ["Al", 0.2323, 0.5822, 0.1017], ["N", 0.1198, 0.1844, 0.6721], ["O", 0.7485, 0.2146, 0.5506], ["O", 0.9547, 0.8079, 0.0587], ["O", 0.8287, 0.1373, 0.139], ["N", 0.3805, 0.8223, 0.1365], ["O", 0.6609, 0.0486, 0.943], ["O", 0.121, 0.4534, 0.3574], ["Al", 0.049, 0.3086, 0.6082], ["Al", 0.399, 0.2018, 0.1406], ["O", 0.4299, 0.7197, 0.6473], ["O", 0.2813, 0.0087, 0.7515], ["Al", 0.3805, 0.6495, 0.7748], ["Al", 0.3202, 0.9992, 0.4563], ["Al", 0.7993, 0.3453, 0.5969], ["Al", 0.9074, 0.6867, 0.14], ["La", 0.1918, 0.251, 0.31], ["La", 0.6493, 0.7976, 0.3833], ["O", 0.1383, 0.4256, 0.5927], ["O", 0.1949, 0.0828, 0.4362]]}, "structure_after_r2scan": {"lattice_angstrom": [[11.449, 0.027, -0.031], [0.027, 11.42, 0.174], [-0.031, 0.174, 11.857]], "sites_fractional": [["O", 0.4859, 0.5187, 0.5449], ["Al", 0.1753, 0.7811, 0.5633], ["O", 0.3126, 0.3887, 0.4362], ["O", 0.4265, 0.0619, 0.5381], ["Al", 0.6319, 0.5479, 0.2628], ["O", 0.0122, 0.2304, 0.4763], ["Al", 0.6596, 0.2069, 0.4231], ["La", 0.4532, 0.9098, 0.6899], ["O", 0.6916, 0.4191, 0.6678], ["Al", 0.4654, 0.4293, 0.1637], ["O", 0.5814, 0.7622, 0.9935], ["O", 0.5358, 0.1493, 0.1773], ["N", 0.9957, 0.967, 0.5719], ["La", 0.7615, 0.8752, 0.9499], ["O", 0.8913, 0.5459, 0.0829], ["O", 0.0521, 0.1375, 0.0391], ["O", 0.4271, 0.709, 0.3906], ["O", 0.7236, 0.6059, 0.3635], ["Al", 0.5914, 0.5364, 0.6585], ["Al", 0.799, 0.0943, 0.285], ["O", 0.637, 0.8712, 0.5758], ["O", 0.6134, 0.269, 0.8692], ["O", 0.0218, 0.5552, 0.8872], ["O", 0.4567, 0.3224, 0.0429], ["O", 0.3799, 0.7722, 0.8587], ["Al", 0.462, 0.4071, 0.4433], ["Al", 0.0314, 0.4845, 0.2367], ["La", 0.6693, 0.2566, 0.0567], ["Al", 0.991, 0.8787, 0.7063], ["Al", 0.3026, 0.9471, 0.192], ["O", 0.7578, 0.7144, 0.1226], ["Al", 0.1446, 0.653, 0.8624], ["N", 0.661, 0.0562, 0.3727], ["Al", 0.0866, 0.0965, 0.543], ["Al", 0.2019, 0.4843, 0.4691], ["O", 0.1185, 0.4807, 0.1081], ["N", 0.284, 0.1009, 0.1391], ["Al", 0.7354, 0.5744, 0.0573], ["O", 0.026, 0.9739, 0.8177], ["Al", 0.1507, 0.5585, 0.6622], ["N", 0.9955, 0.6476, 0.2585], ["N", 0.5148, 0.5572, 0.7992], ["O", 0.3952, 0.9817, 0.3176], ["Al", 0.4822, 0.1795, 0.6067], ["O", 0.3602, 0.3208, 0.2255], ["Al", 0.9976, 0.4687, 0.0087], ["O", 0.9162, 0.0181, 0.3448], ["Al", 0.9558, 0.2286, 0.1126], ["N", 0.2084, 0.9339, 0.9718], ["Al", 0.546, 0.798, 0.1272], ["Al", 0.3191, 0.8062, 0.9903], ["O", 0.6098, 0.9077, 0.2051], ["O", 0.8628, 0.4096, 0.4738], ["O", 0.777, 0.2469, 0.3314], ["N", 0.129, 0.7865, 0.7313], ["Al", 0.3923, 0.683, 0.2449], ["Al", 0.2546, 0.1599, 0.7465], ["O", 0.7323, 0.6081, 0.9105], ["O", 0.9979, 0.5978, 0.6418], ["O", 0.377, 0.5548, 0.132], ["O", 0.6279, 0.8004, 0.7925], ["O", 0.8385, 0.812, 0.4531], ["Al", 0.5921, 0.6736, 0.8759], ["La", 0.8581, 0.5352, 0.7643], ["O", 0.5786, 0.0977, 0.6982], ["N", 0.2463, 0.5579, 0.7877], ["O", 0.1558, 0.8698, 0.2041], ["La", 0.7776, 0.0212, 0.5862], ["La", 0.9816, 0.1735, 0.838], ["O", 0.3801, 0.2421, 0.6988], ["Al", 0.3876, 0.6504, 0.52], ["Al", 0.1199, 0.7428, 0.2934], ["Al", 0.6629, 0.134, 0.8177], ["N", 0.9896, 0.322, 0.2362], ["N", 0.6377, 0.4685, 0.1272], ["O", 0.2338, 0.1923, 0.8909], ["La", 0.9057, 0.6153, 0.4524], ["O", 0.082, 0.7977, 0.4295], ["O", 0.2897, 0.8751, 0.533], ["Al", 0.9134, 0.3059, 0.3747], ["Al", 0.7112, 0.78, 0.6732], ["O", 0.9195, 0.3383, 0.688], ["Al", 0.1082, 0.8399, 0.058], ["Al", 0.5447, 0.028, 0.2707], ["O", 0.7111, 0.6366, 0.6335], ["N", 0.2276, 0.6264, 0.5345], ["O", 0.9297, 0.3312, 0.9909], ["La", 0.4273, 0.3672, 0.8516], ["O", 0.2369, 0.6508, 0.256], ["N", 0.1888, 0.7028, 0.0063], ["O", 0.5189, 0.4548, 0.3138], ["O", 0.8459, 0.8302, 0.7251], ["O", 0.8061, 0.1099, 0.7675], ["O", 0.5501, 0.6776, 0.2242], ["O", 0.5321, 0.2728, 0.4866], ["Al", 0.9613, 0.9034, 0.4349], ["Al", 0.1985, 0.0959, 0.0091], ["Al", 0.1753, 0.9216, 0.8183], ["Al", 0.2281, 0.5908, 0.1141], ["N", 0.1162, 0.1802, 0.672], ["O", 0.7439, 0.213, 0.5471], ["O", 0.9584, 0.8135, 0.0522], ["O", 0.8281, 0.1415, 0.142], ["N", 0.385, 0.8192, 0.1343], ["O", 0.6681, 0.0447, 0.9422], ["O", 0.0967, 0.4598, 0.3694], ["Al", 0.0458, 0.3071, 0.6061], ["Al", 0.3991, 0.2072, 0.1364], ["O", 0.4281, 0.7137, 0.6451], ["O", 0.2821, 0.0077, 0.7501], ["Al", 0.3783, 0.6452, 0.7727], ["Al", 0.3246, 0.9988, 0.4523], ["Al", 0.7951, 0.3433, 0.5948], ["Al", 0.9078, 0.6949, 0.1383], ["La", 0.1941, 0.2558, 0.3111], ["La", 0.6432, 0.7955, 0.3861], ["O", 0.141, 0.4218, 0.5949], ["O", 0.1979, 0.0867, 0.4377]]}, "run_times": ["r²SCAN and HSE06 on the channel's crystal in our DFT code (4 atoms): 11 s on 16 vCPUs (Intel Xeon).", "melt and quench of the insulator on the channel with PET-MAD, 10 runs (306 atoms): 1,052 to 4,009 s each on 16 vCPUs (AMD EPYC, Intel Xeon).", "r²SCAN relaxation of the stack in our DFT code, 10 runs (396 atoms): 361 to 1,203 s each on 16 vCPUs (AMD EPYC, Intel Xeon).", "melt, quench and vibrations of the glass with PET-MAD, on its energy's gradient, 6 runs (118 atoms): 2,925 to 10,818 s each on 4 vCPUs (AMD EPYC).", "r²SCAN relaxation of the glass in our DFT code, 6 runs (118 atoms): 113 to 396 s each on 16 vCPUs (AMD EPYC, Intel Xeon).", "levels of the glass in our DFT code, once with HSE06 and twice with dielectric-dependent PBE0, 6 runs (118 atoms): 225 to 606 s each on 16 vCPUs (AMD EPYC, Intel Xeon)."]}